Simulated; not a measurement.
{"formula": "Ba5Sb2O2", "space_group": "P4/mmm", "property": "spin–orbit splittings at the band edges", "method": {"name": "r²SCAN with spin–orbit coupling", "program": "dft", "known_error": "In our tests on 11 semiconductors with no atom heavier than tellurium, r²SCAN's split-off energies were typically 5% under the measured ones (in Carrier and Wei, arXiv:cond-mat/0403409), while its gaps are usually too narrow, and its spin splittings have had only one test against measurement (Sakano et al., arXiv:1205.3005)."}, "notes": ["The bands, and so the gap, were made self-consistent with spin–orbit coupling, with no atom moved.", "The crystal has an inversion, which with time reversal keeps every level twofold, so no band's spins are split.", "The remaining notes are on the crystal's structure and ground state.", "Without spin–orbit coupling, a narrow gap in r²SCAN+rVV10 of a compound of Sb, Te, Hg or Tl can be too wide as well as too narrow.", "With spin–orbit coupling a gap in r²SCAN+rVV10 is usually too narrow, so it needn't be nearer the real one than the gap without."], "values": {"r²SCAN_gap_without_the_coupling_eV": 0.62, "r²SCAN_gap_with_the_coupling_eV": 0.45, "valence_top_at": "Γ", "conduction_bottom_at": "Γ", "valence_split_off_energy_eV": 0.52, "valence_spin_splitting_meV": 0, "valence_spin_splitting_coefficient_α_eV_Å": 0, "conduction_spin_splitting_meV": 0, "conduction_spin_splitting_coefficient_α_eV_Å": 0}, "structure": {"cell": {"a": 5.334, "c": 10.475}, "sites": [["Ba", "1a", 0, 0, 0], ["Ba", "4i", 0, 0.5, 0.2817], ["Sb", "1c", 0.5, 0.5, 0], ["Sb", "1d", 0.5, 0.5, 0.5], ["O", "2g", 0, 0, 0.2432]], "relaxed_in": "r²SCAN+rVV10", "starting_structure": "a calculated one from the Alexandria database"}, "ground_state": {"method": "r²SCAN+rVV10", "program": "dft", "energy_above_hull_meV_per_atom": 42, "magnetic_order": "none"}, "notes_on_the_results": {"notes": ["Without the coupling, the valence edge at Γ has three levels within 225 meV. With it, the second pair of levels there lies 131 meV lower than the first, and the third 622 meV lower. That fits one threefold level which the crystal field has split, with a split-off energy of 520 meV, though the levels' orbitals weren't examined.", "Without the coupling, the conduction edge isn't a threefold level that lies clear of the other bands, so it gets no split-off energy."]}, "run_times": {"this_property": ["r²SCAN single point, 2 runs (9 atoms): 7 s (36 k-points) and 13 s (128 k-points) on 4 vCPUs (AMD EPYC).", "r²SCAN single point with band energies, 2 runs (9 atoms, 72 k-points): 10 s (bands at 3 k-points) and 21 s (bands at 63 k-points) on 4 vCPUs (AMD EPYC).", "r²SCAN+SOC single point with band energies (9 atoms, 75 k-points, with a search for the band edges over many further k-points): 8 s on 16 vCPUs (AMD EPYC).", "Together these used 5.5 vCPU-minutes."]}}